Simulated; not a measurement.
{"formula": "TlReBr6", "space_group": "C2/c", "property": "band gap", "method": {"name": "HSE06, without phonons or spin–orbit coupling", "program": "dft", "known_error": "In our tests HSE06 and r²SCAN disagreed on which magnets are half-metals, as on Co₂MnSi and Co₂FeSi, and we have no test of one spin's gap against measurement."}, "notes": ["HSE06 exaggerates a metal's splitting of the spins, and can make a half-metal of one that really has no such gap, or no moments.", "The calculation keeps the crystal's symmetry, so it could miss a gap that needs orbitals or charges to order, or atoms to pair.", "Spin–orbit coupling, which is left out, can open a gap in a partly filled 4d or 5d shell.", "The remaining notes are on the crystal's structure and ground state.", "Without a U, r²SCAN+rVV10 can turn an insulating oxide or halide with moments into a metal.", "The magnetic orders were compared without spin–orbit coupling, which is strong on Re, and can change which is lowest.", "r²SCAN+rVV10 can give a metal moments that are too large, or that the real one lacks, and can choose the wrong order."], "caution": "The crystal's structure or ground state is in some doubt; see the notes after the results.", "values": {"band_gap_eV": 0.0, "gap_of_one_spin_eV": 1.59}, "structure": {"cell": {"a": 10.154, "b": 8.428, "c": 11.28, "beta": 94.61}, "sites": [["Tl", "4e", 0, 0.5198, 0.25], ["Re", "4c", 0.25, 0.25, 0], ["Br", "8f", 0.0289, 0.1657, 0.9171], ["Br", "8f", 0.184, 0.2094, 0.2068], ["Br", "8f", 0.1787, 0.4688, 0.5018]], "relaxed_in": "r²SCAN+rVV10", "starting_structure": "a calculated one from the Alexandria database"}, "ground_state": {"method": "r²SCAN+rVV10", "program": "dft", "energy_above_hull_meV_per_atom": 10, "band_gap_eV": 0.0, "band_gap_with_spin_orbit_eV": 0.0, "magnetic_order": "ferromagnetic"}, "notes_on_the_results": {"notes": ["The bands touch, cross or nearly do, so any gap is under 0.05 eV.", "The band edges aren't followed once the gap has closed, so how far the bands overlap or have crossed is unknown.", "It is a half-metal in HSE06: the minority spin has a gap of 1.59 eV, with the Fermi level about 0.3 eV above the gap's lower edge.", "In r²SCAN+rVV10 it is a half-metal too.", "The remaining notes are on the crystal's structure and ground state.", "The crystal's relaxation moved far from the starting structure."]}, "run_times": {"this_property": ["HSE06 single point with band energies, 2 runs (16 atoms, 32 k-points, bands at 8 k-points, spin-polarised): 67 s to 1.9 min each on 32 vCPUs (Intel Xeon).", "PBEsol+U single point, 6 runs (16 atoms, 9 k-points, spin-polarised): 7 to 10 s each on 4 vCPUs (Intel Xeon), summing to 51 s.", "PBEsol+U search for the lowest filling of the orbitals (16 atoms, 9 k-points, spin-polarised, light settings): 10 s on 4 vCPUs (Intel Xeon).", "Together these used 1.7 vCPU-hours."]}}